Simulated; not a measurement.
{"formula": "Sr(H2S)(SH)2", "space_group": "Pmc2_1", "property": "refractive index and optical absorption", "method": {"name": "r²SCAN+rVV10 by independent particles, moved to HSE06's gap, without excitons, local fields, phonons or spin–orbit coupling", "program": "dft", "known_error": "In our tests on 54 crystals with direct gaps over 1.2 eV, it missed the refractive index measured below the gap by 3% on average, while Abbe numbers were about a quarter too high, and absorption near the edge was often only half the measured."}, "notes": ["Local fields would lower the index and the absorption most for light polarised perpendicular to its layers. In our tests on four layered semiconductors, that index less the one within the layers was 0.2 to 0.6 too high, so a large birefringence may be half the real one, and a small one many times too small or of the wrong sign.", "Coordinates of k are in the reciprocal axes of the conventional cell.", "The remaining notes are on the crystal's structure and ground state.", "The gap in r²SCAN+rVV10 is typically 20 to 30% too narrow, by our tests."], "structure": {"cell": {"a": 4.279, "b": 7.86, "c": 8.054}, "sites": [["Sr", "2a", 0, 0.126, 0], ["H", "2b", 0.5, 0.2094, 0.346], ["H", "2b", 0.5, 0.4674, 0.8557], ["H", "4c", 0.2274, 0.3735, 0.5926], ["S", "2a", 0, 0.2558, 0.6308], ["S", "2b", 0.5, 0.0525, 0.2794], ["S", "2b", 0.5, 0.3997, 0.0093]], "relaxed_in": "r²SCAN+rVV10", "starting_structure": "a guess, made by putting other elements into another crystal's structure, and relaxing or resizing it with learned potentials"}, "values": {"refractive_index_at_long_wavelengths": 1.91, "electronic_permittivity": 3.63, "refractive_index_at_589_nm": 1.95, "refractive_index_at_589_nm_by_polarisation": {"along a": 1.95, "along b": 2.03, "along c": 1.88}, "birefringence_at_long_wavelengths": 0.126, "birefringence_at_589_nm": 0.142, "abbe_number": 26, "onset_of_direct_absorption_at_1_per_μm_eV": 5.17, "onset_above_band_gap_eV": 0.22, "onset_of_direct_absorption_at_10_per_μm_eV": 5.38, "direct_absorption_at_589_nm_per_μm": 0, "efficiency_of_an_ideal_solar_cell_0.5_μm_thick_by_direct_absorption_percent": 0.0}, "ground_state": {"method": "r²SCAN+rVV10", "program": "dft", "energy_above_hull_meV_per_atom": 0, "magnetic_order": "none"}, "notes_on_the_results": {"notes": ["Every transition is moved up by 0.75 eV, which makes the least direct gap 5.04 eV, as in HSE06. The band gap in HSE06 is 4.96 eV, and without phonons nothing is absorbed between the two.", "The transition across r²SCAN+rVV10's least direct gap, at the zone-boundary point k = (0.5, 0, 0), is weak: its Kane energy 2|p|²/m is 0.30 eV, as a mean over polarisations (0.00 along a, 0.00 along b and 0.90 along c). The first transition at that point whose mean Kane energy is 1 eV or more lies 0.45 eV higher.", "Some polarisation reaches 1 per μm at 5.08 eV, and at 5.25 eV all of them do, a spread of 0.16 eV. By axis, it is first reached at 5.17 eV along a, 5.25 eV along b and 5.08 eV along c.", "Up to 12 eV, the mean ε₂, smoothed by 0.1 eV, has peaks of 4.9 at 5.8 eV, 5.4 at 7.2 eV and 5.5 at 9.1 eV.", "The onsets share the error of HSE06's gap. In our tests on crystals other than halides to which it gave 4 to 6 eV, HSE06 missed 14 measured band gaps by 0.4 eV on average, nearly always too narrow, and 28 edges of absorption by as much, either way."]}, "run_times": {"this_property": ["HSE06 single point with band energies (16 atoms, 45 k-points, bands at 8 k-points): 22 s on 16 vCPUs (Intel Xeon).", "r²SCAN+rVV10 single point with independent-particle optics (16 atoms, 72 k-points, 36-point k-mesh for the optics, 97 bands, k·p interpolation between the k-points): 77 s on 4 vCPUs (Intel Xeon).", "r²SCAN+rVV10 single point with independent-particle optics (16 atoms, 72 k-points, 1 k-point for the optics, 41 empty bands): 18 s on 4 vCPUs (AMD EPYC).", "Together these used 12 vCPU-minutes."]}}